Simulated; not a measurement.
{"formula": "Sr2PtSnO6", "space_group": "P2_1/c", "property": "lattice thermal conductivity", "of": {"temperature_K": 300}, "method": {"name": "the phonons' Boltzmann equation with three-phonon, four-phonon and isotope scattering, and wave-like tunnelling between branches, on forces from r²SCAN", "program": "The DFT code, phono3py 4.13 and FourPhonon 1.3, with our own scripts for the force constants", "known_error": "In our test of r²SCAN near 300 K on 44 crystals that are bonded in three dimensions, it lay typically 13% above single crystals' measured values and 50% above polycrystals', and one in ten was off by a factor of 2."}, "notes": ["The crystal is taken as perfectly ordered, and any mixing of its elements on one kind of site, as in a solid solution, would usually lower the conductivity, and greatly if their masses differ widely.", "The conductivity is a mean over directions, for the perfect lattice as it is at 0 K, whether or not that survives to this temperature.", "The force constants were fitted to the forces in 70 randomly displaced supercells, with Born charges found by perturbation theory with r²SCAN.", "The strongest bonds set the cubic forces' share, which says little of a loosely held atom.", "The carriers' medians are weighted by the heat that each mode carries, and that of the free path needn't be the product of the other two. These medians follow whichever modes still carry the heat, so more scattering can raise them.", "Branches are counted from the lowest at each wavevector.", "The phonons' mesh has 405 wavevectors, and a listed mode's share of the heat is that of all its equivalent wavevectors together. The modes nearest Γ also stand for the longer waves that the mesh misses, so their shares, and those of the lowest frequencies, depend on the mesh.", "Tunnelling between branches is in the conductivity, and is left out of the shares of the heat and of the medians.", "Wavevectors q are in the reciprocal axes of the conventional cell.", "The values leave out spin–orbit coupling.", "The remaining notes are on the crystal's structure and ground state.", "In our tests on compounds of Rh, Ir, Pd, Pt or Au with oxygen or a halogen, the gap in r²SCAN was typically 30 to 50% narrower than HSE06's, which may itself be too wide."], "structure": {"cell": {"a": 5.677, "b": 5.655, "c": 9.794, "beta": 125.27}, "sites": [["Sr", "4e", 0.2429, 0.0323, 0.7491], ["Pt", "2a", 0, 0, 0], ["Sn", "2d", 0.5, 0, 0.5], ["O", "4e", 0.1748, 0.2162, 0.462], ["O", "4e", 0.2453, 0.7132, 0.4616], ["O", "4e", 0.3209, 0.0115, 0.2483]], "relaxed_in": "r²SCAN", "starting_structure": "a calculated one from the Alexandria database"}, "values": {"conductivity_W_per_m_K": 3.8, "conductivity_by_axis_W_per_m_K": {"a": 3.8, "b": 3.6, "c": 3.9}, "isotopically_pure_conductivity_W_per_m_K": 3.8, "conductivity_in_100_nm_grains_W_per_m_K": 2.9, "conductivity_by_axis_within_one_100_nm_grain_W_per_m_K": {"a": 2.9, "b": 2.8, "c": 2.9}, "frequency_below_which_heat_is_carried_in_100_nm_grains_cm-1": {"50%": 74, "90%": 348}, "percent_of_heat_by_the_lowest_three_branches_in_100_nm_grains": 59, "lattice_thermal_diffusivity_mm2_per_s": 1.4, "isochoric_heat_capacity_MJ_per_m3_K": 2.61, "heat_carriers": {"median_free_path_nm": 21, "median_speed_km_per_s": 2.9, "median_lifetime_ps": 7.1, "percent_of_heat_capacity_that_carries_half_the_heat": 0.77}, "frequency_below_which_heat_is_carried_cm-1": {"50%": 60, "90%": 226}, "percent_of_heat_by_frequency_cm-1": {"0 to 100": 73, "100 to 200": 15, "200 to 300": 4, "300 to 400": 2, "400 to 500": 1, "500 to 600": 3, "over 600": 2}, "percent_of_heat_by_branch": {"1": 23, "2": 20, "3": 27, "4": 2, "5": 3, "6": 1, "7 to 60": 25}, "modes_that_carry_the_most_heat": [{"branch": 3, "at": "q = (1/9, 0, −1/5)", "equivalent_wavevectors": 2, "frequency_cm-1": 44, "speed_km_per_s": 5.7, "lifetime_ps": 29, "percent_of_heat": 4.3}, {"branch": 3, "at": "q = (1/9, 0, 0)", "equivalent_wavevectors": 2, "frequency_cm-1": 46, "speed_km_per_s": 5.7, "lifetime_ps": 26, "percent_of_heat": 4.0}, {"branch": 3, "at": "q = (0, 1/9, 0)", "equivalent_wavevectors": 2, "frequency_cm-1": 37, "speed_km_per_s": 5.6, "lifetime_ps": 31, "percent_of_heat": 3.9}, {"branch": 3, "at": "q = (0, 1/9, 1/5)", "equivalent_wavevectors": 4, "frequency_cm-1": 61, "speed_km_per_s": 5.5, "lifetime_ps": 13, "percent_of_heat": 3.0}, {"branch": 3, "at": "q = (1/9, 1/9, 0)", "equivalent_wavevectors": 4, "frequency_cm-1": 60, "speed_km_per_s": 5.6, "lifetime_ps": 9.3, "percent_of_heat": 2.2}, {"branch": 1, "at": "q = (1/9, 1/9, −1/5)", "equivalent_wavevectors": 4, "frequency_cm-1": 26, "speed_km_per_s": 2.7, "lifetime_ps": 38, "percent_of_heat": 2.2}, {"branch": 3, "at": "q = (1/9, 1/9, −1/5)", "equivalent_wavevectors": 4, "frequency_cm-1": 59, "speed_km_per_s": 5.7, "lifetime_ps": 8.2, "percent_of_heat": 2.0}, {"branch": 3, "at": "q = (0, 0, 1/5)", "equivalent_wavevectors": 2, "frequency_cm-1": 50, "speed_km_per_s": 5.8, "lifetime_ps": 10, "percent_of_heat": 1.6}], "heat_capacity_weighted_anharmonic_linewidth_percent_of_frequency": 3.0, "cubic_forces_at_classical_thermal_displacements_percent_of_harmonic": 16, "four_phonon_percent_of_heat_carrying_phonons_scattering": 10, "tunnelling_percent_of_conductivity": 13}, "ground_state": {"method": "r²SCAN", "program": "dft", "energy_above_hull_meV_per_atom": 31, "magnetic_order": "none"}, "notes_on_the_results": {"notes": ["The conductivity would be 10% higher without four-phonon scattering, and 1% lower in the relaxation-time approximation.", "Our own correction for the longest sound waves, which phono3py's mesh samples poorly, gives 13% of the conductivity.", "The grains' walls are taken to scatter every phonon. The conductivity in grains includes 0.49 W/(m K) of tunnelling, which was calculated again with the walls' scattering added to the modes' widths. The values by axis within one grain include tunnelling.", "Tunnelling isn't calculated again for the mean values without four-phonon scattering and with one isotope of each element, but is held at 0.49 W/(m K).", "By the fitted force constants, the lowest optical mode at Γ is 96 cm⁻¹, with 51% of its kinetic energy on Sr, 23% on Pt, 14% on Sn and 12% on O; and the lowest mode of the waves that double the cell, at q = (0, 0, 1/2), is 61 cm⁻¹, moving the atoms mostly along a, with 34% of its kinetic energy on Sr, 30% on Pt, 20% on Sn and 15% on O. A mode can be low because its atoms are heavy, so these shares needn't show which atom is held most loosely.", "A separate calculation of its harmonic spectrum, by frozen waves, found no imaginary mode at its own wavevectors."]}, "run_times": {"this_property": ["Drawing of randomly displaced supercells: 2 s on 4 vCPUs (AMD EPYC).", "r²SCAN single point, 74 runs: from 7 s (60 atoms, 2×2×2 k-mesh) to 39 s (100 atoms, 6 k-points) on 16 vCPUs, summing to 22 min.", "r²SCAN DFPT permittivity and Born charges with their ground state (20 atoms, 96 k-points, further k-points of its own for the field's response): 89 s on 16 vCPUs (AMD EPYC).", "phono3py and FourPhonon, phonon Boltzmann transport with three-phonon scattering and randomly sampled four-phonon processes, after a fit of force constants to given forces (20 atoms, 405 three-phonon q-points): 16 min on 16 vCPUs (AMD EPYC).", "Together these used 11 vCPU-hours."]}}